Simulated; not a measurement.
{"formula": "Zn2InSn2", "space_group": "P4/mbm", "property": "plasma frequency and Fermi velocity", "method": {"name": "r²SCAN", "program": "The DFT code and BoltzTraP2 26.3.1", "known_error": "In our tests on 28 metals, its plasma frequencies missed the measured ones by 13% in the median and were mostly too high, most of all in the magnets Fe and FeSn, at 1.7 and 2.6 times the measured."}, "notes": ["BoltzTraP2 interpolated the bands from 11232 irreducible k-points. The sums over the Fermi surface are at 300 K, without spin–orbit coupling. The plasma frequency is Drude's, unscreened. All electrons are taken to have one mean free path λ, which isn't calculated. Correlations that make electrons heavier are left out.", "The remaining notes are on the crystal's structure and ground state.", "r²SCAN puts grey tin, the reference for Sn, about 0.1 eV per atom too far below white tin, the metal (against the real difference in Mehl et al., arXiv:2010.07168). So a metal's formation energy can be about 0.1 eV too high for each Sn atom, as our fit to measured intermetallics also finds, with a wide scatter. That changes its energy above the hull only where elemental Sn is a competing phase."], "values": {"plasma_frequency_eV": 7.46, "rms_fermi_velocity_1e5_m_per_s": 11.3, "resistivity_times_mean_free_path_1e-16_ohm_m2": 10.5, "lowest_plasma_frequency_eV": 7.25, "highest_plasma_frequency_eV": 7.85, "resistivity_times_mean_free_path_along_best_axis_1e-16_ohm_m2": 9.71, "resistivity_times_mean_free_path_along_worst_axis_1e-16_ohm_m2": 11.0}, "structure": {"cell": {"a": 7.332, "c": 4.105}, "sites": [["Zn", "4g", 0.1202, 0.6202, 0], ["In", "2a", 0, 0, 0], ["Sn", "4h", 0.3156, 0.8156, 0.5]], "relaxed_in": "r²SCAN", "starting_structure": "a calculated one from the Alexandria database"}, "ground_state": {"method": "r²SCAN", "program": "dft", "energy_above_hull_meV_per_atom": 170, "magnetic_order": "none"}, "notes_on_the_results": {"notes": ["The plasma frequency is 7.25 eV in the ab plane and 7.85 along c, with a root mean square of 7.46. On their own k-mesh, these sums have 0.37 states per eV and atom at the Fermi level.", "The resistivity times λ is 11.0 × 10⁻¹⁶ Ω m² in the ab plane and 9.71 along c, with a harmonic mean of 10.5."]}, "run_times": {"this_property": ["r²SCAN single point with band energies (10 atoms, 192 k-points, bands at 48 k-points): 35 s on 4 vCPUs (Intel Xeon).", "r²SCAN single point with band energies, 22 runs (10 atoms, 192 k-points): from 9 s (bands at 110 k-points) to 93 s (bands at 1,404 k-points) on 16 vCPUs, summing to 12 min.", "BoltzTraP2, band interpolation and Boltzmann transport, 5 runs (10 atoms): from 15 s (11 bands, 48 irreducible k-points) to 38 s (12 bands, 1,555 irreducible k-points) on 4 vCPUs (AMD EPYC), summing to 1.9 min.", "BoltzTraP2, band interpolation and Boltzmann transport, 2 runs (10 atoms, 12 bands): 95 s (4,095 irreducible k-points) and 11 min (11,232 irreducible k-points) on 32 vCPUs (Intel Xeon).", "Together these used 10 vCPU-hours."]}}